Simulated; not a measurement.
{"formula": "NaAlSiO4", "space_group": "Pca2_1", "property": "point defect", "of": {"defect": "Si on Al's site", "site": ["Al", "4a", 0.0274, 0.9404, 0.7491]}, "method": {"name": "HSE06 supercell at one k-point, with the atoms held where r²SCAN left them after a search in PBEsol, and corrected for its size", "program": "VASP 6.6.1, with our DFT code for the band gap and the permittivities, and pydefect 0.10.1 for the correction"}, "notes": ["Only the nearest neighbours are listed, so longer bonds may be left out.", "The remaining notes are on the crystal's structure and ground state.", "The gap in r²SCAN is typically 20 to 30% too narrow, by our tests."], "caution": "Some of these results are doubtful; see the notes after them.", "values": {"host_band_gap_eV": 6.52, "stable_charges": null, "transition_levels": [{"charges": "+1/-1", "above_valence_band_eV": null, "below_conduction_band_eV": null}]}, "structure": {"cell": {"a": 10.259, "b": 5.16, "c": 13.999}, "sites": [["Na", "4a", 0.0243, 0.0487, 0], ["Na", "4a", 0.2123, 0.5582, 0.2476], ["Al", "4a", 0.0274, 0.9404, 0.7491], ["Al", "4a", 0.2203, 0.5472, -0.003], ["Si", "4a", 0.0312, 0.4412, 0.6224], ["Si", "4a", 0.2225, 0.0468, 0.3741], ["O", "4a", 0.0024, 0.856, 0.1515], ["O", "4a", -0.0075, 0.6241, 0.7124], ["O", "4a", 0.0575, 0.4882, 0.0296], ["O", "4a", 0.0708, 0.9875, 0.3482], ["O", "4a", 0.1837, 0.483, 0.5975], ["O", "4a", 0.1908, 0.9628, 0.7825], ["O", "4a", 0.2632, 0.8754, 0.4667], ["O", "4a", 0.2444, 0.3517, 0.3979]], "relaxed_in": "r²SCAN", "starting_structure": "a measured one from the Crystallography Open Database"}, "ground_state": {"method": "r²SCAN", "program": "our DFT code", "energy_above_hull_meV_per_atom": 0, "magnetic_order": "none"}, "notes_on_the_results": {"notes": ["Charges from +1 to −1 were calculated, in a supercell of 112 atoms whose images lie 10.3 Å apart. There, at one mean-value k-point, away from Γ, VASP relaxed 13 defect structures with PBEsol, and then, with r²SCAN, the best at each charge that the defect held. A relaxation stops, often at its first step in the second functional, once it is predicted to gain under 4 meV more in the first or 8 meV in the second, and that gain is counted. One that runs out of steps may have up to 50 meV left. The size correction (after Kumagai and Oba) uses a static permittivity of 4.6 to 5.6 by axis. Of two sites it is on the one that is lowest at a charge of +1, by 0.08 eV in PBEsol. Its other charges were started only there, and on another site its levels may differ.", "VASP then ran HSE06 on three of the defect's structures and on the perfect cell, with the atoms held. Those are the states that were stable in r²SCAN or might become so, and the hybrid hasn't tested any other charge. The valence-band top is the perfect cell's highest level, moved by r²SCAN's step from its k-point to the true top, and the gap of 6.5 eV is HSE06's by our DFT code.", "As the Fermi level rises through the gap, the defect's charge seems to go from +1 to −1. (+1/−1) isn't settled: at a charge of 0, the study in r²SCAN, with self-interaction taken out, traps its electron, and the hybrid binds it less than that study does, and by under 0.6 eV if at all, on a structure from that study. Whatever that state's energy, the charges +1 and −1 cross 6.20 eV above the valence-band top and 0.32 eV below the conduction-band bottom, so the donor level is at least that deep. The charge of −1 may not be stable at all, since the state at a charge of 0 may lie lower.", "Counting from the valence-band top, the study from r²SCAN's energies, in the same gap, has (+1/0) at 5.60 eV. That study's energy at a charge of 0 isn't plain r²SCAN's, whose self-interaction tends to spread a carrier. The trapped electron's energy is taken from its orbital, as calculated in the same structure without that carrier. Not all of that study's levels are settled.", "At a charge of +1, it has 4 O at 1.63 Å, where Al had 4 O at 1.75 Å. At a charge of −1, it has 3 O at 1.72 to 1.76 Å, where Al had 4 O at 1.75 Å (of which 1 O is now 3.20 Å away), and one O atom has moved 1.6 Å away from the defect's site.", "With self-interaction taken out, the study in r²SCAN traps an electron 0.92 eV from the conduction-band bottom, at a charge of 0. Methods can differ by half an eV or more on such a carrier, even on one structure.", "These further numbers aren't settled. A state at a charge of 0 isn't counted, since a carrier is bound less than in r²SCAN with its self-interaction taken out. If it is counted, then by HSE06's own states, at +1, 0 and −1, (+1/0) lies 0.23 eV inside the conduction band.", "No starting structure put a second electron into the first one's distortion, so a state with two may lie lower than any here, which would deepen its level or add one.", "HSE06 often makes so wide a gap too narrow, by a few tenths of an eV or, in the widest, by over 2 eV, so levels may lie further from one edge or both than is given, and one just inside the true gap may be missed."], "on_the_method": {"known_error": "This sort of defect wasn't checked systematically, but donors' levels deeper than 0.1 eV were 0.3 eV from measured ones on average, and anion vacancies' 0.5 eV."}}, "run_times": {"this_property": ["Our DFT code, r²SCAN single point (56 atoms, 16 k-points): 35 s on 4 vCPUs (AMD EPYC).", "Our DFT code, HSE06 single point (56 atoms, 8 k-points): 2.1 min on 32 vCPUs (AMD EPYC).", "Our DFT code, r²SCAN single point with band energies (56 atoms, 32 k-points, bands at 4 k-points): 24 s on 16 vCPUs (AMD EPYC).", "Our DFT code, r²SCAN DFPT Γ-point phonons, permittivity and Born charges with their ground state (56 atoms, 16 k-points, further k-points of its own for the field's response): 3.6 min on 16 vCPUs (AMD EPYC).", "pydefect, finite-size charge corrections, 17 runs: 2 to 4 s each on 4 vCPUs, summing to 44 s.", "Its runs, timed or not, include those on the perfect crystal, and the semilocal search for the defect's structures."]}}